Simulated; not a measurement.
{"formula": "Pt5GeSb", "space_group": "P4/mmm", "property": "optical response and colour of a metal", "method": {"name": "r²SCAN", "program": "dft", "known_error": "In our tests on 21 metals, its reflectance near 633 nm missed the measured one by 4 percentage points in the median, but by 19 to 28 in copper, TiN and AuAl₂, and in an earlier test by 38 in VN."}, "notes": ["The spectrum is that of independent particles, without local fields or spin–orbit coupling. The free electrons' damping isn't calculated, but taken as 0.1 eV. The transitions between bands are smeared by 0.1 eV, and their lifetimes, which would smooth peaks and dips, are left out.", "A reflectance is a flat surface's at normal incidence, and the colour is that of its mirror reflection in daylight. They and ε are means over polarisations. The film is free-standing and has that mean ε, and the sunlight is AM1.5G. The sphere is far smaller than the wavelength, and a value for a range is a mean over photon energy.", "The lowest plasmon is taken as the first energy at which ε₁ rises through zero with an ε₂ under 2, or under 5 if that zero is sharp. The strongest peak of energy loss can lie far higher. Over 8 eV ε₁ often grazes zero, so the plasmon can be many eV wide, and another zero could have counted. Its energy hasn't been tested against measurement."], "values": {"unscreened_plasma_energy_of_free_electrons_eV": 3.49, "least_unscreened_plasma_energy_over_polarisations_eV": 3.13, "polarisation_of_plasmon_and_onset": "along c", "lowest_plasmon_eV": 21.66, "interband_onset_eV": null, "reflectance_percent": {"450 nm": 60, "550 nm": 61, "633 nm": 60, "650 nm": 60}, "permittivity_at_633_nm": {"ε1": 6.0, "ε2": 35}, "interband_ε2": {"0.5 eV": 40, "0.75 eV": 26, "1 eV": 22, "1.25 eV": 29, "1.5 eV": 35, "2 eV": 35, "3 eV": 17, "5 eV": 8.1}, "colour_CIELAB": {"L*": 82, "a*": -1, "b*": 1, "C*": 1}, "sunlight_absorbed_by_an_opaque_piece_percent": 41, "daylight_through_a_10_nm_film_percent": 13, "width_of_hyperbolic_range_eV": 0.0, "absorption_of_a_small_sphere_in_water_um2_per_um3": {"400 to 700 nm": 11, "700 to 1350 nm": 3.1}, "mean_interband_ε2_from_800_to_2500_nm": 29}, "structure": {"cell": {"a": 3.996, "c": 7.267}, "sites": [["Pt", "1a", 0, 0, 0], ["Pt", "4i", 0, 0.5, 0.2894], ["Ge", "1b", 0, 0, 0.5], ["Sb", "1c", 0.5, 0.5, 0]], "relaxed_in": "r²SCAN", "starting_structure": "a calculated one, made by putting other elements into a structure from the Materials Project or the Crystallography Open Database and relaxing it with the learned potential PET-OMat"}, "ground_state": {"method": "r²SCAN", "program": "dft", "energy_above_hull_meV_per_atom": 56, "magnetic_order": "none"}, "notes_on_the_results": {"notes": ["The free electrons' plasma energy is 3.49 eV (3.1 across c and 4.1 along c). The plasmon is given for light polarised along c, where the crystal conducts best. That polarisation's ε₁ first rises through zero at 0.96 eV, but with an ε₂ of 24 that is too damped to count as a plasmon. The lowest zero that is sharp, or has little loss, is the plasmon at 21.66 eV.", "Up to 8 eV, the mean ε₂ of the transitions between bands has a local peak of 38 at 1.7 eV. For light polarised along c, the ε₂ of the transitions between bands is already over 1 at 0.3 eV, the lowest energy that is looked at, so no onset is given. A clear window, in which it stays under 1 just above the plasmon, is looked for only where the plasmon lies under 5 eV.", "At 633 nm, depending on the polarisation, it reflects 58% across c and 63% along c, a contrast of 4 points by the unrounded values.", "The absorption of a small sphere of it in water has no strong, clear peak between 0.5 and 5 eV, but rises to 54 μm² per μm³ by 5 eV. The sphere's plasmon needs ε₁ near −3.5 and a small ε₂.", "From 0.52 eV to 0.96 eV, ε₁ is negative for one polarisation and positive for another, and that is the widest of several such stretches. But to count as hyperbolic it has to be larger in size than ε₂ in both, and no such range is 0.05 eV wide. Within that stretch it comes nearest at 0.72 eV, where ε is 9.4 + 26i across c and −14 + 42i along c."]}, "run_times": {"this_property": ["r²SCAN single point with independent-particle optics (7 atoms, 486 k-points, 122 bands, k·p interpolation between the k-points): 79 s on 4 vCPUs (AMD EPYC)."]}}